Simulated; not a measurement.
{"formula": "Y2MnGa8", "space_group": "P4/mmm", "property": "magnetocrystalline anisotropy and orbital moments", "method": {"name": "r²SCAN with spin–orbit coupling, in the projected form, by second variation, summed by tetrahedra", "program": "dft", "known_error": "On 20 ferromagnetic metals in our tests, given their measured structures and orders, it had the measured easy direction for 16 and the anisotropy constant within a factor of two for 10, but another order can reverse its sign. r²SCAN has no unique form for spins that can tilt. On 60 random magnets with small cells, in the DFT code but with smearing, older PAW data and coarser k-meshes, the spin–orbit part in its multicollinear form, which we trust less, differed from the projected form's by a median of 21%, and had the other sign for 6. In the projected form, second variation came within 10% of self-consistent runs for 56 of the 58 of those that had both."}, "notes": ["In the calculated order, spins are opposed in all of the Mn–Mn pairs at 4.28 Å and in none at 6.05 Å. The real crystal's pattern can be another.", "The anisotropy is for 0 K, and includes the dipolar energy. We haven't tested the orbital moments against measurements.", "The remaining notes are on the crystal's structure and ground state.", "r²SCAN can give a metal moments that are too large, or that the real one lacks, and can choose the wrong order."], "values": {"anisotropy_constant_MJ_per_m3": 0.077, "anisotropy_energy_meV_per_magnetic_atom": 0.098, "easy_axis": "c", "direction_is_clear_of_the_k_point_error": true, "orbital_moments_μB": {"spins along c": {"Mn": 0.009}, "spins along a": {"Mn": 0.013}}}, "structure": {"cell": {"a": 4.277, "c": 11.111}, "sites": [["Y", "2g", 0, 0, 0.3092], ["Mn", "1a", 0, 0, 0], ["Ga", "2e", 0, 0.5, 0.5], ["Ga", "2h", 0.5, 0.5, 0.3062], ["Ga", "4i", 0, 0.5, 0.1198]], "relaxed_in": "r²SCAN", "starting_structure": "a calculated one, made by putting other elements into a structure from the Materials Project or the Crystallography Open Database and relaxing it with the learned potential PET-OMat"}, "ground_state": {"method": "r²SCAN", "program": "dft", "energy_above_hull_meV_per_atom": 47, "magnetic_order": "antiferromagnetic"}, "notes_on_the_results": {"notes": ["Spin–orbit coupling is added to the collinear state by second variation. In r²SCAN the spin moments within atomic spheres are Y ±0.04, Mn ±2.96 μB.", "The easy axis is c. Spins at right angles to it, along a, cost 0.098 meV per magnetic atom more, so K = 0.077 MJ/m³, to within about 0.005 from the k-points and how they are summed.", "In meV per magnetic atom, the energy along a less that along c is made of +0.093 from spin–orbit coupling in second variation with smearing, −0.009 from removing the smearing and +0.014 from the dipolar fields between the atoms (without a sample's shape). Half the change in each element's spin–orbit energy is Y −0.026, Mn +0.071, Ga +0.047. That splits what two elements cause together equally between them, and would add up to the first part if second order were exact.", "Orbital moments are means over a site's atoms, projected on orthogonalised (Löwdin) atomic orbitals, in second variation, and positive where parallel to the atom's spin.", "The dipolar part is summed over the spin density of the run without spin–orbit coupling. It leaves out each atom's field on itself, taking an atom to be all the points that lie nearest to it. With touching spheres as the atoms, it would be +0.016 meV per magnetic atom, in place of +0.014.", "In its projected form, r²SCAN sees the spin density only along the direction that is being tested, so a tilt of the spins away from that direction has no exchange field.", "The finest k-mesh has 1,176 points. The directions' energies are summed on it by tetrahedra, which have no smearing but converge more slowly with the k-mesh. The density, the spin and orbital moments and the elements' shares have a Gaussian smearing of 0.1 eV. The PAW data and the cutoff, of 528 eV, are the defaults of the DFT code."]}, "run_times": {"this_property": ["r²SCAN single point (22 atoms, 147 k-points, spin-polarised): 36 s on 8 vCPUs (Intel Xeon).", "NumPy and SciPy, dipolar sum over the spin density: 15 s on 8 vCPUs (Intel Xeon).", "r²SCAN single point with force-theorem magnetic anisotropy, continued from the converged state (22 atoms, 147 k-points, 1,176-point k-mesh for the non-self-consistent bands, spin-polarised): 10 min on 8 vCPUs (Intel Xeon).", "Together these used 88 vCPU-minutes."]}}